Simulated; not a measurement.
{"formula": "Ag6CuSe4", "space_group": "I-42m", "property": "orbital make-up of the electronic states", "method": {"name": "r²SCAN, with Löwdin's projections of the states", "program": "our DFT code", "known_error": "In our tests on 61 crystals, our DFT code and VASP agreed within 0.05 eV on a centre and 1 point on a share nine times in ten, but another choice of orbitals often changes a share by 10 to 60% of itself, and typically moves a centre by 0.1 eV, or by 0.3 for an early metal's d and 0.7 for a metal's p."}, "notes": ["Our DFT code projects the states on free atoms' orbitals, made orthogonal by Löwdin's method, and our own script averages over energy, so counts and shares are approximate.", "A shell's centre is the mean energy of the middle 80% of its filled states, over all its element's atoms, and its marks are the means around their 10% and 90% points. Its count includes its share of the bonds, so a formally empty shell has one too.", "Energies are from the Fermi level, and states are counted down to −12 eV, or −17 for Se 4p. A shell may have gaps between its marks, so its centre is a mean and needn't be a level. Weight in a distant band can pull a mark far out, and the centre too.", "Densities of states are of both spins, and are converged to about 5%, except beside narrow peaks and in dips. Those at the Fermi level are averaged over about 0.1 eV, so beside a steep edge they take in its tail.", "The rest of the states lies in shells that aren't named, such as most elements' outer s, or in no orbital, as between the atoms. Most metals' empty p shells aren't projected on, so their neighbours' counts and shares take in part of that weight.", "These states are calculated without spin–orbit coupling, which would split Se 4p."], "structure": {"cell": {"a": 5.66, "c": 13.645}, "sites": [["Ag", "4c", 0, 0.5, 0], ["Ag", "8i", 0.2281, 0.2281, 0.3449], ["Cu", "2a", 0, 0, 0], ["Se", "8i", 0.2355, 0.2355, 0.1368]], "relaxed_in": "r²SCAN", "starting_structure": "a calculated one from the Alexandria database"}, "values": {"filled_shells": {"Ag 4d": {"electrons_per_atom": 9.8, "centre_eV": -4.03, "lower_mark_eV": -5.3, "upper_mark_eV": -2.5}, "Cu 3d": {"electrons_per_atom": 9.8, "centre_eV": -2.14, "lower_mark_eV": -3.5, "upper_mark_eV": -1.1}, "Se 4p": {"electrons_per_atom": 4.8, "centre_eV": -3.15, "lower_mark_eV": -5.7, "upper_mark_eV": -0.5}}, "states_at_the_fermi_level_per_eV_per_atom": 0.3, "mean_states_per_eV_per_atom_in_ranges_from_the_fermi_level": {"−1.5 to 0 eV": 0.65, "−0.3 to 0 eV": 0.47, "0 to 0.3 eV": 0.21, "0 to 1.5 eV": 0.088}, "shares_at_the_fermi_level_percent": {"Se 4p": 66, "Ag 4d": 22, "Cu 3d": 7, "the rest": 5}, "states_at_the_fermi_level_per_eV_per_atom_of_its_element": {"Ag 4d": 0.12, "Cu 3d": 0.24, "Se 4p": 0.55}}, "ground_state": {"method": "r²SCAN", "program": "our DFT code", "energy_above_hull_meV_per_atom": 57, "magnetic_order": "none"}, "notes_on_the_results": {"notes": ["Within 1.5 eV of the Fermi level the density of states, per eV and atom and averaged over about 0.1 eV, is highest (1.01) at the lower end of that range. Within 1.5 eV of the Fermi level it is lowest (0.014) at +0.70 eV."]}, "run_times": {"this_property": ["Our DFT code, r²SCAN single point with density of states (11 atoms, 7×7×7 k-mesh, 13×13×13 k-mesh for the density of states): 32 s on 16 vCPUs (AMD EPYC)."]}}